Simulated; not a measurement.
{"formula": "BaFeSi4O10", "space_group": "P4/ncc", "property": "the elastic constants, and the bulk, shear and Young's moduli, in HSE06", "method": {"name": "small strains in HSE06, starting from the crystal as relaxed in HSE06", "program": "dft", "run_in": "HSE06", "as_run": ["The DFT code strained the relaxed crystal in HSE06. Its stresses aren't corrected for its coarse k-mesh, since we make no such correction for a magnetic insulator."], "by_quantity": ["bulk modulus: HSE06, Hill's mean"], "in_general": "The crystal is relaxed in HSE06, with D3 dispersion if its ground state is in HSE06+D3 or has layers, chains or molecules, and strained slightly along each independent direction, in its magnetic order. Each cell's atoms are relaxed on a coarse k-mesh, and r²SCAN's change of stress on a fine one corrects for that, except in magnetic, correlated or nearly gapless insulators. The moduli are Hill's means at 0 K. The DFT code relaxes the crystal and each strained cell's atoms, and gives the stresses. Our own scripts combine them and fit the constants."}, "notes": ["The DFT code strained the relaxed crystal in HSE06. Its stresses aren't corrected for its coarse k-mesh, since we make no such correction for a magnetic insulator."], "structure": {"origin_choice": 2, "cell": {"a": 7.54, "c": 16.297}, "sites": [["Ba", "4b", 0.75, 0.25, 0], ["Fe", "4c", 0.25, 0.25, 0.0935], ["Si", "16g", 0.016, 0.068, 0.3448], ["O", "8f", 0.5305, 0.4695, 0.25], ["O", "16g", 0.0036, 0.2189, 0.8623], ["O", "16g", 0.0217, 0.116, 0.0916]], "relaxed_in": "HSE06", "starting_structure": "a measured one from the Crystallography Open Database"}, "values": {"bulk_modulus_in_HSE06_in_GPa": 88, "shear_modulus_in_HSE06_in_GPa": 30, "Young's_modulus_in_HSE06_in_GPa": 80}, "notes_on_the_results": {"notes": ["Elastic constants in GPa (atoms relaxed under strains of about 1%, x along a and y in the plane of a and b): C₁₁ = 175, C₁₂ = 86.6, C₁₃ = 56.1, C₃₃ = 95.6, C₄₄ = 17.8, C₆₆ = 46.6.", "A polycrystal, by Hill's mean: bulk modulus 87.8 GPa, shear modulus 29.8 GPa, Young's modulus 80.3 GPa, Poisson's ratio 0.35."]}, "run_times": {"this_calculation": ["HSE06 relaxation in a fixed cell for the elastic constants, 5 runs (64 atoms, 4 k-points, spin-polarised): from 39 s (1 step) to 2.2 min (7 steps) on 32 vCPUs, summing to 7.0 min."]}}